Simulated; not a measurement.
{"formula": "Ge(BF4)2", "space_group": "C2", "property": "one free layer's structure and bands, and the energy to peel it off the crystal", "method": {"name": "r²SCAN+rVV10, with HSE06 for the gap that is marked so", "program": "dft", "known_error": "In our tests its exfoliation energies lay within the wide scatter of measurements for three crystals and 35% under the one measurement for a fourth, the gaps of 11 monolayers were on average a fifth narrower than tunnelling spectra give on a substrate (which itself narrows them), and the ionisation energies of three dichalcogenides were within 0.15 eV of the usual values on a substrate, so that with the narrow gaps their affinities came out 0.4 to 0.6 eV too large, while wide-gap BN's ionisation energy was 1.5 eV too small. Those tests were all without HSE06."}, "notes": ["Energies are for each Å² that the layer has in the crystal.", "Here k is in the reciprocal vectors of the layer's cell.", "The layer's values leave out spin–orbit coupling.", "The layer was relaxed with about 14 Å of vacuum between its images, keeping its symmetry, and wasn't tested for distortions or unstable vibrations.", "The space group and the ground state are the bulk crystal's, as are the sizes of the errors in the later notes, though their warnings about the method hold for the layer too.", "The remaining notes are on the crystal's structure and ground state.", "The gap of a halide in r²SCAN+rVV10 is typically 25 to 35% too narrow, by our tests."], "caution": "Some of these results are doubtful; see the notes after them.", "structure": {"free_layer": {"layer_group_in_its_standard_setting": "c211", "cell": {"a": 4.632, "b": 4.833, "gamma": 118.64}, "columns": ["element", "x", "y", "height_Å"], "atoms": [["Ge", 0.1052, 0.0, 0.0], ["B", 0.4545, 0.5929, -1.872], ["B", 0.8616, 0.4071, 1.872], ["F", 0.3438, 0.6974, -2.869], ["F", 0.5657, 0.3864, -2.119], ["F", 0.7409, 0.8886, -1.236], ["F", 0.2187, 0.4735, -0.789], ["F", 0.7452, 0.5265, 0.789], ["F", 0.8523, 0.1114, 1.236], ["F", 0.1793, 0.6136, 2.119], ["F", 0.6465, 0.3026, 2.869]], "relaxed_in": "r²SCAN+rVV10"}, "bulk_crystal": {"cell": {"a": 9.132, "b": 5.015, "c": 6.019, "beta": 112.21}, "sites": [["Ge", "2a", 0, 0, 0], ["B", "4c", 0.1973, 0.8234, 0.6903], ["F", "4c", 0.1269, 0.3123, 0.1818], ["F", "4c", 0.1367, 0.603, 0.7552], ["F", "4c", 0.1498, 0.0577, 0.7763], ["F", "4c", 0.1666, 0.8443, 0.4509]], "relaxed_in": "r²SCAN+rVV10", "starting_structure": "a guess, made by putting other elements into another crystal's structure, and relaxing or resizing it with learned potentials"}}, "values": {"exfoliation_energy_meV_per_Å2": null, "exfoliation_energy_without_relaxing_the_layer_meV_per_Å2": 36.9, "layer_band_gap_eV": null, "layer_spacing_in_the_crystal_Å": 5.57, "shortest_contact_between_layers_Å": 2.68}, "ground_state": {"method": "r²SCAN+rVV10", "program": "dft", "energy_above_hull_meV_per_atom": 1, "magnetic_order": "none"}, "notes_on_the_results": {"notes": ["The state of the free layer is in doubt, since its cell was still changing at our limit on its steps. So the relaxed layer's figures are unreliable, and none is given as a value. Its structure is given as its runs left it.", "The layer changes its shape when it's freed, with atoms moving by up to 0.9 Å.", "Where the edges lie is less sure than the gap, since other valleys may come close.", "In HSE06, by the DFT code, at the same positions and without spin–orbit coupling, the layer's gap is 6.88 eV, indirect by 0.20 eV. The crystal's gap in HSE06 is 7.29 eV.", "The shortest contact between the crystal's layers is Ge–F, which may be partly a chemical bond, unlike those in the van der Waals crystals of our tests."]}, "run_times": {"this_property": ["r²SCAN+rVV10 single point, 9 runs (11 atoms): from 9 s (5×5×5 k-mesh) to 14 s (25 k-points, cell with vacuum) on 4 vCPUs (AMD EPYC), summing to 1.7 min.", "r²SCAN+rVV10 relaxation in a fixed cell, 11 runs (11 atoms, 25 k-points, cell with vacuum): from 8 s (5 steps) to 18 s (13 steps) on 16 vCPUs (AMD EPYC), summing to 2.1 min.", "r²SCAN+rVV10 single point with band energies, 2 runs (11 atoms, 25 k-points, cell with vacuum): 11 s (bands at 44 k-points) and 13 s (bands at 62 k-points) on 16 vCPUs (AMD EPYC).", "r²SCAN+rVV10 single point with band energies (11 atoms, 25 k-points, bands at 21 k-points, cell with vacuum): 15 s on 4 vCPUs (AMD EPYC).", "HSE06 single point with band energies, 2 runs (11 atoms): 15 s (45 k-points, bands at 3 k-points) and 21 s (16 k-points, bands at 1 k-point, cell with vacuum) on 16 vCPUs (AMD EPYC).", "Together these used 58 vCPU-minutes."]}}